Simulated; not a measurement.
{"formula": "K2CuTe2", "space_group": "C2/m", "property": "relaxed structure and formation energy", "method": {"name": "r²SCAN+rVV10", "program": "dft"}, "notes": ["The values with spin–orbit coupling rest on a further run, with no atom moved. All the others leave it out.", "The hull is built from a list of measured and predicted phases of these elements, in the same method. Most of those were relaxed by a learned potential and then loosely by DFT, which in a few left the potential's cell as it was.", "In our tests the cohesive energies of 22 transition metals missed by 0.4 eV per atom on average, and a compound carries its elements' errors in proportion.", "The states at the Fermi level are averaged over about 0.1 eV.", "A label such as K1 counts that element's sites, in the structure's order.", "The formation energy is relative to bcc K, fcc Cu and trigonal Te.", "Our list of phases has no other structure of this formula, so none was compared."], "structure": {"cell": {"a": 12.937, "b": 4.24, "c": 12.72, "beta": 109.59}, "sites": [["K", "4i", 0.0783, 0, 0.4037], ["K", "4i", 0.3313, 0, 0.8701], ["Cu", "4i", 0.4007, 0, 0.1959], ["Te", "4i", 0.0618, 0, 0.8879], ["Te", "4i", 0.3317, 0, 0.3534]], "relaxed_in": "r²SCAN+rVV10", "before_relaxation": {"source": "a calculated one from the Alexandria database", "space_group": "C2/m", "cell": {"a": 13.162, "b": 4.358, "c": 12.769, "beta": 108.42}, "sites": [["K", "4i", 0.0816, 0, 0.4044], ["K", "4i", 0.3229, 0, 0.8671], ["Cu", "4i", 0.4088, 0, 0.1934], ["Te", "4i", 0.0546, 0, 0.8898], ["Te", "4i", 0.3379, 0, 0.3519]]}}, "values": {"formation_energy_eV_per_atom": -0.777, "energy_above_hull_meV_per_atom": 45, "cohesive_energy_eV_per_atom": 2.97, "band_gap_eV": 0.0, "states_at_fermi_level_per_eV_per_atom": 0.28, "unenhanced_sommerfeld_coefficient_mJ_per_K2_per_mol_of_atoms": 0.65, "density_g_per_cm3": 4.01, "volume_Å3_per_atom": 32.87, "magnetic_order": "none", "formation_energy_with_spin_orbit_eV_per_atom": -0.774, "band_gap_with_spin_orbit_eV": 0.0, "states_at_fermi_level_with_spin_orbit_per_eV_per_atom": 0.31, "dimensions_of_bonding": 3, "is_polar": false, "nearest_neighbours_Å": {"Cu–Te": 2.45, "K–Cu": 3.54, "K–Te": 3.54}, "neighbours": {"K1": "6 Te (2 at 3.54, 2 at 3.60 and 2 at 3.70 Å), 2 Cu at 3.56 Å and 1 K at 3.66 Å [distorted KTe₆ trigonal prism]", "K2": "4 Cu (2 at 3.54, 1 at 3.83 and 1 at 3.94 Å), 7 Te (1 at 3.57, 2 at 3.60 and 4 at 3.61 Å) and 2 K at 4.24 Å", "Cu": "3 Te (1 at 2.45 and 2 at 2.49 Å) and 6 K at 3.54 to 3.94 Å [CuTe₃ trigonal plane]", "Te1": "2 Cu at 2.49 Å (117° apart) and 6 K at 3.54 to 3.61 Å", "Te2": "1 Cu at 2.45 Å and 7 K at 3.54 to 3.70 Å"}, "lowest_mixture_of_other_formulas": [{"formula": "K3Cu4Te4", "space_group": "Pbam", "share_of_atoms": 0.55, "formation_energy_eV_per_atom": -0.605, "structure_is_by_analogy": true}, {"formula": "K2Te2", "space_group": "Pbam", "share_of_atoms": 0.25, "formation_energy_eV_per_atom": -1.014, "structure_is_by_analogy": true}, {"formula": "K5Te3", "space_group": "I4/m", "share_of_atoms": 0.2, "formation_energy_eV_per_atom": -1.177, "structure_is_from": "the Materials Project"}], "energy_above_that_mixture_meV_per_atom": 45}, "notes_on_the_results": {"notes": ["DFT reaches this structure both by itself and after a learned potential has taken the relaxation's first steps. No distortion of lower symmetry was looked for, except any that an order of spins or orbitals brings, so the crystal may be unstable against one.", "Through its 3 Te, Cu shares corners with 2 Cu (Cu–Te–Cu 117°). That count leaves out K.", "No lower state came from starting with parallel or opposed spins. The first, coarse run had moments, which died in the relaxation.", "Its electrons could fill whole bands, but these overlap the next by at least 1.19 eV."], "on_the_method": {"known_error": "On compounds with a large volume per atom in our tests, it missed measured formation enthalpies by 0.06 eV per atom and volumes by 1.7% on average. Its competing phases and elements may have used any of our builds. Put on one zero, their energies agreed within 0.13 meV per atom in nine of ten, but about one magnetic run in fifty ended in another state."}}, "run_times": {"relaxation_and_ground_state": ["The learned potential PET-MAD, first guess at the structure, which DFT may not use (10 atoms): 13 s on 4 vCPUs (Intel Xeon).", "r²SCAN+rVV10 single point, 2 runs (10 atoms, spin-polarised): 25 s (30 k-points) and 25 s (36 k-points) on 4 vCPUs (Intel Xeon).", "r²SCAN+rVV10 single point, 12 runs: from 10 s (10 atoms, 135 k-points, light settings) to 29 s (20 atoms, 64 k-points, spin-polarised, light settings) on 16 vCPUs (Intel Xeon), summing to 3.9 min.", "r²SCAN+rVV10 relaxation, 6 runs (10 atoms): from 22 s (48 k-points, spin-polarised, 5 steps) to 52 s (135 k-points, spin-polarised, 8 steps) on 16 vCPUs (Intel Xeon), summing to 3.7 min.", "r²SCAN+rVV10 single point with band energies (10 atoms, 144 k-points, bands at 225 k-points): 31 s on 16 vCPUs (Intel Xeon).", "r²SCAN+rVV10 single point with density of states (10 atoms, 100 k-points, 800-point k-mesh for the density of states): 27 s on 16 vCPUs (Intel Xeon).", "r²SCAN+rVV10+SOC single point with density of states (10 atoms, 100 k-points, 800-point k-mesh for the density of states): 87 s on 16 vCPUs (Intel Xeon).", "Together these used 2.7 vCPU-hours."]}}